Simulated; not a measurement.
{"material": "amorphous SiO₂/largely crystalline HfO₂ with an oxide layer of 50% Nb and 50% Zr, at 10.9×10¹⁴ cations/cm²", "family": "thinner and thicker dipole layers between amorphous silica and largely crystalline hafnia", "design": {"dopant": "Zr", "codopant": "Nb", "share": 50, "cations": 12}, "added_cations_1e14_per_cm2": {"Nb": 5.44, "Zr": 5.44}, "method": "Learned potentials made this structure. NEP89 quenched the two films, and PET-MAD relaxed them, and then, with every mass set to 25 u, melted the middle of the stack at 5000 K, held it at 3200 K for 4.5 ps, cooled it to 1400 K in 9 ps and then to 100 K, and relaxed it. r²SCAN at 500 eV (PAW, Γ point, dipole correction) then relaxed it for up to 12 steps, towards 0.12 eV/Å. Atoms tagged 0 stayed where the potentials put them, and those tagged 2 moved as one body. The undoped stacks' and crystalline oxides' values were calculated beforehand in the DFT code, with the same PAW files. A threshold shift is the vacuum step of a blank, which is the same stack with a layer of HfO₂, less this stack's. The blank's layer has as many cations as this one. What HSE06 adds to the blank is taken from a blank with eight. No cell was tested for whether bonds still join the silica to the hafnia.", "check_against_measurements": "At this dose the method failed its check. With La, Al and Y, mean shifts from the blank were 0.37 V off, where predicting no shift gives 0.29, though the three came out in the measured order. From the stack with no layer, which wasn't the check's zero, they were 0.20 V off. The measured values were interpolated or scaled from other doses, and the other elements and quantities are unchecked at this one. No measured shift was compared for Nb. No measured shift was compared for Zr.", "limits": "There is no silicon channel, gate metal or fixed charge, and the layer was put at the interface by hand. The potentials have no explicit long-range electrostatics. PET-MAD's energies favour large dipoles more than r²SCAN's do, so it probably exaggerates differences between layers. The slab's free faces can set its gap. The melt's height is fixed by an assumed volume for each oxide, which the added thickness mostly repeats.", "note": "This is one small glass. Its step scatters from glass to glass by 0.6 to 1.2 V, depending on the layer, so only the mean of many is a prediction. A state's shares are as the DFT code divides it among the atoms, and another division would give other shares.", "zero_of_the_shifts": "The blank only adds HfO₂ to HfO₂, which should shift nothing, yet its vacuum step lies 0.41 ± 0.05 V from that of the stack with no layer, for an unknown cause. So the zero of these shifts is unsure by about that much, and those from the blank were mostly more negative than the measured ones. This layer's mean shift is negative from the blank and positive from the stack with no layer, so the calculation doesn't show which way it moves a threshold.", "threshold_shift_of_all_cells_V": {"mean": -0.252, "standard_error": 0.07, "cells": 127, "mean_from_the_stack_with_no_layer": 0.148}, "r2SCAN": {"vacuum_step_hafnia_less_silica_eV": -1.072, "slab_gap_eV": 3.659, "highest_filled_state_shares": {"O": 0.95, "Si": 0.0, "Hf": 0.04, "Zr": 0.01, "Nb": 0.0}, "lowest_empty_state_shares": {"O": 0.32, "Si": 0.01, "Hf": 0.02, "Zr": 0.04, "Nb": 0.61}, "threshold_shift_V": -0.381, "largest_force_left_eV_per_angstrom": 0.085, "dopants": {"Nb": {"effective_coordination_number": 4.27, "oxygen_bond_angstrom": 1.892, "share_of_its_oxygens_on_Si": 0.24, "share_of_its_oxygens_on_Hf": 0.32}, "Zr": {"effective_coordination_number": 5.29, "oxygen_bond_angstrom": 2.082, "share_of_its_oxygens_on_Si": 0.14, "share_of_its_oxygens_on_Hf": 0.46}}, "Si_O_Si_bridges": 44, "oxygens_on_one_Si": 8, "O_O_bonds": 0}, "structure_from_the_learned_potentials": {"cell_angstrom": [10.5, 10.5, 31.0], "elements": "O Si O Si O O Si Si O Si O Si O O O O Si O O O O Si Si O O O Si O O O O O Si O O O O Si O O O O Si O O Si Si Si O O O Si O O Si O O O O O O Si Si O O O O O Si Si Si Si O O O O O Hf O Hf O Hf O O O O Hf O O O Hf O O O Hf Hf O O O O O Hf O O O Hf O O O O O Hf Hf Hf Hf Hf Hf O O Hf O O O O Hf Hf O Hf O O Hf O Hf O O O O Hf Hf Hf O O O O O O Zr O O O O O O Zr Nb O Zr O Nb O O Nb O O Zr O Nb O O Nb O O Nb O O O O Zr O O Zr O O", "tags": "110001111000001110101000011001101010100010010100000011001001111111111100121211121111221212211211111221221222122112122122212212122222111122121211111111111111111111111111111111111111111", "positions_angstrom": [[1.767, 10.031, 13.335], [6.814, 2.435, 11.285], [5.775, 4.204, 5.603], [0.482, 7.724, 6.246], [7.397, 4.171, 7.613], [2.269, 3.812, 10.049], [5.506, 10.486, 10.77], [0.772, 9.09, 14.238], [6.549, 3.591, 12.434], [7.151, 4.893, 6.166], [1.87, 5.605, 8.481], [2.647, 4.184, 8.492], [4.549, 8.046, 6.504], [10.038, 4.964, 7.478], [6.96, 2.752, 9.704], [6.808, 5.343, 10.667], [6.29, 6.661, 9.913], [0.224, 9.252, 5.702], [7.58, 7.645, 9.737], [6.677, 8.81, 7.617], [5.563, 1.452, 11.424], [1.114, 0.074, 6.154], [10.056, 5.0, 5.846], [2.691, 8.866, 8.407], [0.391, 0.531, 7.522], [1.391, 4.476, 12.369], [2.323, 3.414, 13.222], [0.072, 7.45, 7.822], [1.223, 1.496, 5.373], [0.103, 5.651, 10.108], [0.061, 1.07, 12.288], [8.544, 4.627, 5.342], [2.907, 9.505, 9.902], [0.797, 4.043, 5.366], [2.47, 1.965, 12.461], [3.434, 2.932, 5.657], [6.868, 10.175, 9.944], [5.918, 7.465, 7.135], [4.088, 4.281, 7.756], [10.306, 6.548, 5.364], [4.194, 7.718, 13.493], [8.363, 1.619, 7.708], [0.286, 5.98, 8.502], [10.189, 3.293, 10.844], [2.669, 10.062, 6.208], [7.035, 5.161, 12.275], [9.507, 0.617, 8.33], [7.537, 9.067, 8.962], [5.611, 6.534, 8.427], [2.092, 7.518, 6.194], [8.942, 9.605, 8.435], [4.738, 3.371, 6.56], [8.192, 1.784, 11.782], [9.811, 1.033, 9.82], [7.131, 2.637, 8.097], [1.788, 3.089, 7.62], [8.617, 5.416, 12.52], [5.706, 2.26, 7.33], [6.842, 6.506, 6.198], [5.205, 7.163, 10.981], [4.303, 10.317, 9.707], [9.678, 1.818, 11.189], [4.373, 8.145, 11.936], [5.2, 9.531, 12.026], [3.782, 4.049, 13.372], [3.018, 8.353, 11.06], [4.429, 0.243, 15.769], [1.883, 0.053, 10.636], [1.607, 0.63, 12.153], [0.894, 4.36, 10.829], [1.808, 2.898, 5.982], [3.081, 8.616, 6.842], [2.283, 8.085, 21.398], [2.129, 9.082, 25.654], [0.286, 3.26, 20.054], [5.629, 9.08, 25.65], [5.67, 8.077, 21.766], [0.429, 6.954, 21.541], [9.213, 8.111, 21.786], [3.88, 2.682, 25.216], [2.151, 2.787, 21.71], [3.901, 1.53, 21.537], [2.504, 6.292, 17.679], [0.37, 0.399, 20.049], [3.882, 4.152, 23.825], [7.381, 4.151, 23.834], [5.767, 9.42, 20.157], [2.138, 6.639, 25.599], [3.92, 10.439, 20.225], [0.379, 4.155, 23.838], [7.378, 2.678, 25.221], [0.67, 5.834, 19.752], [5.689, 0.256, 21.959], [9.128, 6.638, 25.606], [3.991, 6.901, 21.452], [0.318, 1.757, 21.551], [3.869, 2.892, 19.893], [1.599, 8.696, 15.549], [2.084, 5.529, 21.935], [2.133, 3.831, 25.646], [7.383, 1.426, 23.635], [4.582, 6.371, 17.958], [3.887, 6.68, 23.64], [0.371, 1.429, 23.64], [7.928, 8.261, 12.6], [5.632, 5.269, 24.122], [0.377, 9.4, 23.84], [7.382, 6.678, 23.644], [9.414, 9.857, 17.977], [3.878, 9.4, 23.834], [9.127, 3.829, 25.654], [8.98, 4.25, 20.239], [5.628, 4.24, 20.31], [3.88, 7.931, 25.227], [2.02, 9.714, 20.171], [0.379, 7.934, 25.234], [9.129, 5.27, 24.13], [2.083, 0.313, 21.988], [5.63, 1.386, 25.586], [7.379, 7.93, 25.23], [3.878, 1.425, 23.634], [9.123, 0.288, 21.95], [7.381, 9.398, 23.836], [5.63, 6.636, 25.6], [9.107, 9.572, 20.225], [0.378, 2.682, 25.224], [7.336, 2.972, 19.771], [5.63, 0.014, 24.117], [0.381, 6.681, 23.648], [9.127, 9.081, 25.658], [2.128, 0.017, 24.123], [5.626, 3.828, 25.647], [7.446, 7.0, 21.545], [7.284, 5.52, 20.205], [5.293, 4.424, 18.244], [9.287, 5.563, 21.856], [2.127, 1.39, 25.591], [9.127, 0.018, 24.124], [7.337, 1.611, 21.503], [2.132, 5.271, 24.124], [4.157, 8.111, 16.409], [9.125, 1.387, 25.597], [7.418, 0.285, 19.993], [5.617, 2.762, 21.715], [5.914, 1.71, 17.651], [7.797, 0.911, 16.171], [8.231, 5.908, 16.785], [0.3, 8.301, 19.893], [6.493, 6.772, 17.2], [7.522, 8.275, 19.954], [5.867, 9.584, 18.065], [7.205, 4.104, 15.971], [0.292, 7.836, 13.337], [7.612, 2.828, 17.437], [0.998, 7.171, 18.29], [4.312, 3.021, 15.843], [2.12, 4.175, 20.237], [6.205, 5.849, 13.497], [9.005, 7.132, 13.32], [3.029, 0.899, 18.026], [8.42, 6.85, 15.054], [9.7, 0.29, 16.467], [9.64, 2.264, 17.025], [2.047, 3.56, 17.821], [2.725, 9.995, 16.634], [4.704, 5.742, 15.734], [6.095, 10.418, 16.508], [2.054, 8.882, 18.26], [9.888, 9.8, 14.832], [0.804, 3.239, 16.409], [10.359, 4.69, 16.163], [4.582, 7.747, 19.517], [5.246, 7.496, 15.074], [1.598, 3.142, 14.676], [9.0, 2.817, 21.732], [1.04, 0.832, 16.328], [9.934, 7.03, 17.408], [4.029, 2.572, 17.737], [3.84, 5.46, 19.987], [8.667, 4.464, 18.212], [5.29, 4.168, 14.641], [6.47, 8.936, 15.28], [5.526, 5.506, 21.989]]}, "structure_after_r2SCAN": {"cell_angstrom": [10.5, 10.5, 31.0], "elements": "O Si O Si O O Si Si O Si O Si O O O O Si O O O O Si Si O O O Si O O O O O Si O O O O Si O O O O Si O O Si Si Si O O O Si O O Si O O O O O O Si Si O O O O O Si Si Si Si O O O O O Hf O Hf O Hf O O O O Hf O O O Hf O O O Hf Hf O O O O O Hf O O O Hf O O O O O Hf Hf Hf Hf Hf Hf O O Hf O O O O Hf Hf O Hf O O Hf O Hf O O O O Hf Hf Hf O O O O O O Zr O O O O O O Zr Nb O Zr O Nb O O Nb O O Zr O Nb O O Nb O O Nb O O O O Zr O O Zr O O", "tags": "110001111000001110101000011001101010100010010100000011001001111111111100121211121111221212211211111221221222122112122122212212122222111122121211111111111111111111111111111111111111111", "positions_angstrom": [[2.026, 10.021, 13.2], [6.9, 2.364, 11.271], [5.775, 4.204, 5.603], [0.482, 7.724, 6.246], [7.397, 4.171, 7.613], [2.292, 3.805, 10.036], [5.531, 10.464, 10.79], [1.087, 8.896, 13.948], [6.699, 3.573, 12.37], [7.151, 4.893, 6.166], [1.87, 5.605, 8.481], [2.647, 4.184, 8.492], [4.549, 8.046, 6.504], [10.038, 4.964, 7.478], [6.992, 2.715, 9.703], [6.917, 5.308, 10.577], [6.346, 6.63, 9.877], [0.224, 9.252, 5.702], [7.616, 7.628, 9.689], [6.677, 8.81, 7.617], [5.63, 1.419, 11.465], [1.114, 0.074, 6.154], [10.056, 5.0, 5.846], [2.691, 8.866, 8.407], [0.391, 0.531, 7.522], [1.48, 4.434, 12.346], [2.529, 3.35, 13.033], [0.072, 7.45, 7.822], [1.223, 1.496, 5.373], [0.119, 5.64, 10.114], [0.176, 1.049, 12.284], [8.544, 4.627, 5.342], [2.938, 9.477, 9.885], [0.797, 4.043, 5.366], [2.612, 1.944, 12.19], [3.434, 2.932, 5.657], [6.881, 10.17, 9.946], [5.918, 7.465, 7.135], [4.088, 4.281, 7.756], [10.306, 6.548, 5.364], [4.312, 7.564, 13.414], [8.363, 1.619, 7.708], [0.286, 5.98, 8.502], [10.236, 3.259, 10.844], [2.669, 10.062, 6.208], [7.242, 5.127, 12.158], [9.507, 0.617, 8.33], [7.537, 9.067, 8.962], [5.611, 6.534, 8.427], [2.092, 7.518, 6.194], [8.942, 9.605, 8.435], [4.738, 3.371, 6.56], [8.265, 1.708, 11.786], [9.842, 1.013, 9.816], [7.131, 2.637, 8.097], [1.788, 3.089, 7.62], [8.833, 5.273, 12.326], [5.706, 2.26, 7.33], [6.842, 6.506, 6.198], [5.282, 7.101, 10.963], [4.321, 10.322, 9.735], [9.754, 1.775, 11.196], [4.437, 8.08, 11.899], [5.263, 9.47, 12.016], [3.992, 3.983, 13.108], [3.094, 8.316, 11.019], [4.771, 0.008, 15.499], [1.859, -0.01, 10.543], [1.715, 0.614, 12.048], [0.924, 4.341, 10.822], [1.808, 2.898, 5.982], [3.081, 8.616, 6.842], [2.724, 7.759, 20.998], [2.571, 8.764, 25.264], [0.701, 2.925, 19.656], [6.071, 8.762, 25.26], [6.105, 7.751, 21.399], [0.866, 6.633, 21.164], [9.65, 7.796, 21.419], [4.322, 2.364, 24.826], [2.58, 2.464, 21.307], [4.34, 1.205, 21.155], [2.853, 5.97, 17.353], [0.804, 0.071, 19.675], [4.324, 3.834, 23.435], [7.824, 3.832, 23.444], [6.209, 9.092, 19.796], [2.58, 6.321, 25.209], [4.373, 10.117, 19.849], [0.821, 3.837, 23.448], [7.821, 2.36, 24.831], [1.026, 5.496, 19.382], [6.131, -0.065, 21.58], [9.571, 6.32, 25.216], [4.427, 6.572, 21.066], [0.746, 1.439, 21.159], [4.316, 2.558, 19.522], [1.906, 8.394, 15.225], [2.517, 5.207, 21.542], [2.575, 3.512, 25.256], [7.826, 1.107, 23.245], [4.921, 6.021, 17.624], [4.33, 6.362, 23.25], [0.814, 1.111, 23.25], [8.267, 8.145, 12.353], [6.074, 4.951, 23.732], [0.819, 9.082, 23.45], [7.824, 6.36, 23.254], [9.781, 9.562, 17.654], [4.32, 9.082, 23.444], [9.57, 3.511, 25.264], [9.416, 3.95, 19.853], [6.063, 3.904, 19.937], [4.323, 7.613, 24.837], [2.464, 9.402, 19.778], [0.821, 7.615, 24.844], [9.572, 4.952, 23.74], [2.524, -0.006, 21.597], [6.073, 1.068, 25.196], [7.822, 7.612, 24.84], [4.32, 1.107, 23.244], [9.565, -0.019, 21.57], [7.824, 9.079, 23.446], [6.073, 6.318, 25.21], [9.536, 9.255, 19.854], [0.82, 2.364, 24.834], [7.769, 2.654, 19.396], [6.072, -0.304, 23.727], [0.824, 6.363, 23.258], [9.57, 8.763, 25.268], [2.57, -0.301, 23.733], [6.069, 3.51, 25.257], [7.89, 6.687, 21.172], [7.703, 5.196, 19.862], [5.755, 4.076, 17.864], [9.721, 5.244, 21.48], [2.57, 1.072, 25.201], [9.57, -0.3, 23.734], [7.78, 1.297, 21.123], [2.575, 4.953, 23.734], [4.498, 7.883, 16.206], [9.568, 1.069, 25.207], [7.853, -0.04, 19.631], [6.055, 2.438, 21.345], [6.278, 1.387, 17.356], [8.128, 0.647, 15.823], [8.587, 5.642, 16.375], [0.728, 7.976, 19.53], [6.807, 6.489, 16.682], [7.961, 7.945, 19.579], [6.337, 9.263, 17.715], [7.536, 3.859, 15.581], [0.687, 7.739, 12.891], [7.908, 2.598, 17.087], [1.339, 6.858, 17.923], [4.64, 2.696, 15.511], [2.533, 3.85, 19.836], [6.46, 5.829, 13.4], [9.399, 7.017, 12.979], [3.32, 0.551, 17.734], [8.965, 6.702, 14.741], [10.025, 0.037, 16.164], [9.946, 1.998, 16.74], [2.475, 3.261, 17.566], [3.071, 9.674, 16.292], [4.875, 5.472, 15.495], [6.466, 10.121, 16.166], [2.416, 8.552, 17.888], [10.176, 9.524, 14.536], [1.156, 2.945, 16.208], [10.752, 4.422, 15.976], [5.013, 7.424, 19.155], [5.556, 7.222, 14.846], [1.934, 2.919, 14.489], [9.432, 2.515, 21.346], [1.356, 0.584, 16.016], [10.229, 6.762, 17.122], [4.397, 2.177, 17.41], [4.263, 5.129, 19.58], [8.981, 4.224, 17.838], [5.519, 3.95, 14.386], [6.787, 8.659, 14.918], [5.927, 5.17, 21.602]]}, "run_times": ["melt and quench of 2 cells with the learned potential PET-MAD, 64 runs (183 atoms): 2,606 to 5,944 s each on 4 vCPUs (AMD EPYC, Intel Xeon).", "r²SCAN relaxation, 127 runs (183 atoms): 111 to 763 s each on 16 vCPUs (AMD EPYC, Intel Xeon).", "HSE06 single point, 4 runs (183 atoms): 611 to 882 s each on 16 vCPUs (AMD EPYC, Intel Xeon)."]}